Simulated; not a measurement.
{"formula": "RbLiBeF4", "space_group": "P6_3", "property": "electric field gradients and quadrupole couplings", "method": {"name": "r²SCAN", "program": "dft", "known_error": "In our tests on 74 crystals, 83 quadrupole couplings of various elements lay typically 10% from the measured ones, and within 25% four times in five, though small ones can be far off."}, "notes": ["The gradients are for atoms at rest. Vzz is the tensor's principal value of largest size. A coupling is the size of eQVzz/h, for the isotope's tabulated quadrupole moment Q (Stone, IAEA, INDC(NDS)-0833, 2021). A site's number counts its element's sites in the structure's order.", "The remaining notes are on the crystal's structure and ground state.", "The gap of a halide in r²SCAN is typically 25 to 35% too narrow, by our tests."], "values": {"sites": {"Rb": {"Vzz_1e21_V_per_m2": -2.81, "asymmetry": 0.0, "isotope": "87Rb", "quadrupole_coupling_size_MHz": 9.08, "highest_NQR_line_MHz": 4.54}, "Li": {"Vzz_1e21_V_per_m2": 0.044, "asymmetry": 0.0, "Vzz_axis": "along c (towards a neighbouring F)", "isotope": "7Li", "quadrupole_coupling_size_MHz": 0.042, "highest_NQR_line_MHz": 0.021}, "Be": {"Vzz_1e21_V_per_m2": 0.048, "asymmetry": 0.0, "isotope": "9Be", "quadrupole_coupling_size_MHz": 0.061, "highest_NQR_line_MHz": 0.03}, "F1": {"Vzz_1e21_V_per_m2": 5.97, "asymmetry": 0.0}, "F2": {"Vzz_1e21_V_per_m2": 5.61, "asymmetry": 0.11}}}, "structure": {"cell": {"a": 5.143, "c": 8.765}, "sites": [["Rb", "2a", 0, 0, 0], ["Li", "2b", "1/3", "2/3", 0.1921], ["Be", "2b", "1/3", "2/3", 0.8037], ["F", "2b", "1/3", "2/3", 0.9816], ["F", "6c", 0.0366, 0.6436, 0.7482]], "relaxed_in": "r²SCAN", "starting_structure": "a calculated one, made by putting other elements into a structure from the Materials Project or the Crystallography Open Database and relaxing it with the learned potential PET-OMat"}, "ground_state": {"method": "r²SCAN", "program": "dft", "energy_above_hull_meV_per_atom": 0, "magnetic_order": "none"}, "run_times": {"this_property": ["r²SCAN single point with electric field gradients (14 atoms, 245 k-points): 14 s on 4 vCPUs (Intel Xeon)."]}}